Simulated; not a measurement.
{"formula": "CrV3(PO4)6", "space_group": "R3", "property": "surface energy and band edges", "of": {"face": "(0 1 -1 2)", "terminations": ["2 O (out of 3 O), with O at 0.96 Å beneath it as cut", "O (out of 3 O), with O at 0.29 Å beneath it as cut"]}, "method": {"name": "r²SCAN+U (U = 1 eV on Cr and 1 eV on V) on a slab, with HSE06 for the band edges that are marked so", "program": "dft"}, "notes": ["The cut shares one plane's atoms unevenly between the two sides, and a face that ends in a whole plane can have very different values.", "The cut breaks 4.2 V–O (1.81 to 1.84 Å) and 1.4 Cr–O (1.96 Å) bonds per nm², for the two new faces together.", "The slab's two sides differ, so its energy and stress are their means, and any pair of numbers is in the order of the terminations.", "With a U, the d or f electrons at a face may have several states, and no other was sought.", "The slab is bare and stoichiometric. A learned potential (PET-OMat) chose its cut and starting positions, from which r²SCAN+U relaxed it, with its middle held.", "The remaining notes are on the crystal's structure and ground state.", "In our tests on oxides, the gap in r²SCAN with a U missed measured ones by 0.5 eV on average, and was about as often too wide as too narrow.", "r²SCAN+U can choose the wrong magnetic order, or give one to a crystal that really has none."], "caution": "Some of these results are doubtful; see the notes after them.", "values": {"mean_surface_energy_J_per_m2": null, "ionisation_energy_eV": null, "electron_affinity_eV": null}, "structure": {"cell": {"a": 8.3, "c": 21.454}, "sites": [["Cr", "3a", 0, 0, 0.0016], ["V", "3a", 0, 0, 0.2211], ["V", "3a", 0, 0, 0.4983], ["V", "3a", 0, 0, 0.7168], ["P", "9b", 0.0038, 0.2824, 0.108], ["P", "9b", -0.0023, 0.7198, 0.6093], ["O", "9b", -0.0112, 0.8136, 0.549], ["O", "9b", 0.064, 0.2099, 0.7634], ["O", "9b", 0.0023, 0.8226, 0.2695], ["O", "9b", 0.0708, 0.218, 0.0538], ["O", "9b", 0.1444, 0.4915, 0.1174], ["O", "9b", 0.1864, 0.7409, 0.6164], ["O", "9b", 0.1557, 0.4753, 0.8352], ["O", "9b", 0.192, 0.7315, 0.3313]], "relaxed_in": "r²SCAN+U (U = 1 eV on Cr and 1 eV on V)", "starting_structure": "a calculated one from the Materials Project", "slab": {"atoms": 102, "thickness_A": 17.9, "surface_cell": {"a": 8.3, "b": 8.61, "gamma": 90.0}}}, "ground_state": {"method": "r²SCAN+U", "program": "dft", "energy_above_hull_meV_per_atom": 36, "magnetic_order": "ferromagnetic", "kind_of_order_is_decided_in_this_method": false}, "notes_on_the_results": {"notes": ["The slab, or the cell that it's set against, may not have kept the crystal's state of spins and orbitals, since the slab has under a quarter of that cell's gap. So its figures are unreliable, and none is given as a value.", "The remaining notes are on the crystal's structure and ground state.", "The magnetic order is undecided, since the lowest states are too close to rank with confidence. The spins lie 8.3 Å or more apart and hardly couple, so they would be paramagnetic at all but the lowest temperatures."], "on_the_method": {"known_error": "None applies, since it gives no value."}}, "run_times": {"this_property": ["The learned potential PET-OMat, first guess at the structure, which DFT may not use (34 atoms): 12 s on 4 vCPUs (Intel Xeon).", "The learned potential PET-OMat, screening and relaxations of candidate slabs, 5 runs: from 9 s (at most 96 atoms) to 25 min (at most 200 atoms, 11 faces) on 16 vCPUs, summing to 41 min.", "r²SCAN+U single point, 25 runs (spin-polarised): from 41 s (68 atoms, 4 k-points, cell with vacuum) to 28 min (170 atoms, 12 k-points, cell with vacuum) on 16 vCPUs, summing to 3.4 h.", "r²SCAN+U single point, 3 runs (170 atoms, 35 k-points, spin-polarised, cell with vacuum): 16 to 45 min each on 32 vCPUs, summing to 81 min.", "r²SCAN+U relaxation in a fixed cell, 9 runs (spin-polarised, cell with vacuum): from 3.1 min (68 atoms, 9 k-points, 7 steps) to 30 min (102 atoms, 25 k-points, 8 steps) on 16 vCPUs, summing to 1.8 h.", "r²SCAN+U relaxation in a fixed cell (170 atoms, 20 k-points, spin-polarised, cell with vacuum, 10 steps): 32 min on 32 vCPUs (Intel Xeon).", "r²SCAN+U single point with band energies, 4 runs (spin-polarised): from 23 s (34 atoms, 4×4×4 k-mesh, bands at 1 k-point) to 28 min (170 atoms, 12 k-points, bands at 17 k-points, cell with vacuum) on 16 vCPUs, summing to 45 min.", "r²SCAN+U single point with band energies (34 atoms, 16 k-points, bands at 1 k-point, spin-polarised): 27 s on 4 vCPUs (Intel Xeon).", "r²SCAN+U single point with band energies (170 atoms, 35 k-points, bands at 17 k-points, spin-polarised, cell with vacuum): 25 min on 32 vCPUs (Intel Xeon).", "HSE06 single point with band energies (34 atoms, 16 k-points, bands at 5 k-points, spin-polarised): 1.8 min on 16 vCPUs (AMD EPYC).", "HSE06 single point, 4 runs (spin-polarised, cell with vacuum): from 4.3 min (68 atoms, 4 k-points) to 33 min (102 atoms, 6 k-points) on 16 vCPUs, summing to 68 min.", "Together these used 198 vCPU-hours.", "These runs were for 5 cuts of its faces together."]}}